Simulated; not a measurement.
{"formula": "Ca2TiIr3Ge4", "space_group": "P-4m2", "property": "optical response and colour of a metal", "method": {"name": "r²SCAN", "program": "dft", "known_error": "In our tests on 21 metals, its reflectance near 633 nm missed the measured one by 4 percentage points in the median, but by 19 to 28 in copper, TiN and AuAl₂, and in an earlier test by 38 in VN."}, "notes": ["The spectrum is that of independent particles, without local fields or spin–orbit coupling. The free electrons' damping isn't calculated, but taken as 0.1 eV. The transitions between bands are smeared by 0.1 eV, and their lifetimes, which would smooth peaks and dips, are left out.", "A reflectance is a flat surface's at normal incidence, and the colour is that of its mirror reflection in daylight. They and ε are means over polarisations. The film is free-standing and has that mean ε, and the sunlight is AM1.5G. The sphere is far smaller than the wavelength, and a value for a range is a mean over photon energy.", "The lowest plasmon is taken as the first energy at which ε₁ rises through zero with an ε₂ under 2, or under 5 if that zero is sharp. The strongest peak of energy loss can lie far higher. Over 8 eV ε₁ often grazes zero, so the plasmon can be many eV wide, and another zero could have counted. Its energy hasn't been tested against measurement."], "values": {"unscreened_plasma_energy_of_free_electrons_eV": 4.32, "least_unscreened_plasma_energy_over_polarisations_eV": 2.27, "polarisation_of_plasmon_and_onset": "across c", "lowest_plasmon_eV": 17.48, "interband_onset_eV": null, "reflectance_percent": {"450 nm": 51, "550 nm": 52, "633 nm": 61, "650 nm": 61}, "permittivity_at_633_nm": {"ε1": -7.5, "ε2": 19}, "interband_ε2": {"0.5 eV": 52, "0.75 eV": 33, "1 eV": 32, "1.25 eV": 25, "1.5 eV": 20, "2 eV": 18, "3 eV": 7.7, "5 eV": 6.5}, "plasmonic_quality_−ε1/ε2_at_633_nm": 0.39, "colour_CIELAB": {"L*": 79, "a*": 5, "b*": 4, "C*": 7}, "sunlight_absorbed_by_an_opaque_piece_percent": 40, "daylight_through_a_10_nm_film_percent": 31, "width_of_hyperbolic_range_eV": 0.0, "absorption_of_a_small_sphere_in_water_um2_per_um3": {"400 to 700 nm": 22, "700 to 1350 nm": 5.7}, "mean_interband_ε2_from_800_to_2500_nm": 32}, "structure": {"cell": {"a": 4.116, "c": 10.837}, "sites": [["Ca", "2g", 0, 0.5, 0.2514], ["Ti", "1a", 0, 0, 0], ["Ir", "1b", 0.5, 0.5, 0], ["Ir", "2g", 0, 0.5, 0.6249], ["Ge", "1c", 0.5, 0.5, 0.5], ["Ge", "1d", 0, 0, 0.5], ["Ge", "2g", 0, 0.5, 0.8561]], "relaxed_in": "r²SCAN", "starting_structure": "a calculated one from the Alexandria database"}, "ground_state": {"method": "r²SCAN", "program": "dft", "energy_above_hull_meV_per_atom": 97, "magnetic_order": "none"}, "notes_on_the_results": {"notes": ["The free electrons' plasma energy is 4.32 eV (5.0 across c and 2.3 along c). The plasmon is given for light polarised across c, where the crystal conducts best. That polarisation's ε₁ first rises through zero at 3.81 eV, but with an ε₂ of 6.2 that is too damped to count as a plasmon. The lowest zero that is sharp, or has little loss, is the plasmon at 17.48 eV. By axis, the lowest plasmons are: none under 8 eV (a zero at 3.81 eV is too damped) across c and 6.70 eV (a zero at 0.42 eV is too damped) along c.", "For light polarised across c, the ε₂ of the transitions between bands is already over 1 at 0.3 eV, the lowest energy that is looked at, so no onset is given. A clear window, in which it stays under 1 just above the plasmon, is looked for only where the plasmon lies under 5 eV.", "At 633 nm, depending on the polarisation, it reflects 60% across c and 65% along c, a contrast of 5 points.", "The absorption of a small sphere of it in water has no strong, clear peak between 0.5 and 5 eV, but rises to 50 μm² per μm³ by 5 eV. The sphere's plasmon needs ε₁ near −3.5 and a small ε₂.", "From 4.64 eV to 5.49 eV, ε₁ is negative for one polarisation and positive for another, and that is the widest of several such stretches. But to count as hyperbolic it has to be larger in size than ε₂ in both, and no such range is 0.05 eV wide. Within that stretch it comes nearest at 4.80 eV, where ε is 1.8 + 5.4i across c and −1.1 + 8.1i along c."]}, "run_times": {"this_property": ["r²SCAN single point with independent-particle optics (10 atoms, 324 k-points, 162-point k-mesh for the optics, 157 bands, k·p interpolation between the k-points): 2.1 min on 4 vCPUs (Intel Xeon)."]}}